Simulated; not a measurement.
{"formula": "AuCr(SO4)2", "space_group": "C2/m", "property": "magnetic ground state among collinear orders", "method": {"name": "r²SCAN+U (U = 1 eV on Cr)", "program": "dft", "known_error": "On oxides and halides with a U in our tests, it told rightly whether a magnet has a net moment or is an antiferromagnet in 158 of 184, missed measured ordered moments by 0.3 μB on average, and gave an order to 10 of 11 that really have none. Its competing phases and elements may have used any of our builds. Put on one zero, their energies agreed within 0.13 meV per atom in nine of ten, but about one magnetic run in fifty ended in another state."}, "notes": ["The moments are spins alone, and a site's is that within a sphere whose radius is about 0.4 of its atom's shortest bond.", "The values with spin–orbit coupling rest on a further run, with no atom moved and the spins started along c. All the others leave it out.", "In our tests on oxides, the gap in r²SCAN with a U missed measured ones by 0.5 eV on average, and was about as often too wide as too narrow.", "With spin–orbit coupling a gap in r²SCAN+U is usually too narrow, so it needn't be nearer the real one than the gap without."], "caution": "Some of these results are doubtful; see the notes after them.", "structure": {"cell": {"a": 8.336, "b": 5.16, "c": 8.031, "beta": 100.57}, "sites": [["Au", "2a", 0, 0, 0], ["Cr", "2c", 0, 0, 0.5], ["S", "4i", 0.3206, 0, 0.3039], ["O", "4i", 0.2138, 0, 0.4304], ["O", "4i", 0.2352, 0, 0.127], ["O", "8j", 0.0736, 0.2673, 0.6729]], "relaxed_in": "r²SCAN+U (U = 1 eV on Cr)", "starting_structure": "a calculated one from the Alexandria database"}, "values": {"magnetic_order": "antiferromagnetic", "kind_of_order_is_decided_in_this_method": true, "net_moment_μB_per_formula_unit": 0.0, "site_moments_μB": {"Cr": [2.43, -2.43]}, "with_spin_orbit": {"sizes_of_spin_moments_μB": {"Cr": 2.43}}, "without_it_on_the_same_k_points": {"sizes_of_spin_moments_μB": {"Cr": 2.43}}, "list_of_orders": [{"order": "the ground state's order (spins opposed in half of the Cr–Cr pairs at 4.90 Å and none at 8.03 Å)", "energy_meV_per_magnetic_atom": -4.2}, {"order": "spins opposed in half of the Cr–Cr pairs at 4.90 Å and all at 8.03 Å", "energy_meV_per_magnetic_atom": -4.2}, {"order": "parallel spins", "energy_meV_per_magnetic_atom": 0}, {"order": "spins opposed in none of the Cr–Cr pairs at 4.90 Å and all at 8.03 Å", "energy_meV_per_magnetic_atom": 0.1}, {"order": "spins opposed in all of the Cr–Cr pairs at 4.90 Å and all at 8.03 Å", "energy_meV_per_magnetic_atom": 1.2}]}, "ground_state": {"method": "r²SCAN+U", "program": "dft", "energy_above_hull_meV_per_atom": 63}, "notes_on_the_results": {"notes": ["By their coarse meshes of k-points, the list's energies can be several meV off.", "Spins are opposed in half of the Cr–Cr pairs at 4.90 Å and in all at 5.16 Å. The spins form alternating (110) layers, 4.4 Å apart.", "This is the lowest state found from seven collinear starts. The list's distances and energies, per Cr, are from rougher runs with fewer k-points, on the structure relaxed from parallel spins. With the full k-points, and relaxed only where that promised a gain, this state lies 4.2 meV per Cr below parallel spins. Relaxing this order promised next to no gain, so its structure is the one to which the parallel start relaxed. The list leaves out further states, from +1.2 up."]}}